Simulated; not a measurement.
{"formula": "LaFeSn2", "space_group": "P-1", "property": "magnetic moments under pressure", "method": {"name": "r²SCAN, from cells of slightly less and more volume with the shape and atoms relaxed, at 0 K", "program": "dft", "known_error": "In our tests of r²SCAN on three strongly magnetic metals, the net moment's fall with pressure was within 12% of the measured one in two of them, but three times too small in YFe₂, and in 29 crystals whose d ln m/d ln V was 1 or more, another meta-GGA found no magnetic order in half, and typically differed by a factor of two in the rest."}, "notes": ["The values leave out spin–orbit coupling.", "The remaining notes are on the crystal's structure and ground state.", "r²SCAN puts the magnetic metals Cr, Fe and Co too low in energy beside many of their compounds, so one that has been made can seem unstable, most of all where that element is among its competing phases.", "r²SCAN can give a metal moments that are too large, or that the real one lacks, and can choose the wrong order."], "structure": {"cell": {"a": 4.625, "b": 4.692, "c": 9.514, "alpha": 104.22, "beta": 90, "gamma": 90.5}, "sites": [["La", "2i", 0.2484, 0.3571, 0.2819], ["Fe", "2i", 0.2283, 0.1364, 0.8652], ["Sn", "2i", 0.249, 0.0856, 0.5928], ["Sn", "2i", 0.2614, 0.7241, 0.0018]], "relaxed_in": "r²SCAN", "starting_structure": "a guess, made by putting other elements into a structure that a learned potential had relaxed, and scaling its cell"}, "values": {"log_moment_slope_with_log_volume": 0.64, "hydrostatic_bulk_modulus_GPa": 66.7}, "ground_state": {"method": "r²SCAN", "program": "dft", "energy_above_hull_meV_per_atom": 134, "magnetic_order": "antiferromagnetic"}, "notes_on_the_results": {"notes": ["With 2% less and more volume (steps of 0.02 in ln V), and the shape and atoms relaxed, in the same magnetic order, the pressure changes by +1.39 and −1.27 GPa, which is a bulk modulus of 66.7 GPa. Each 1% of volume changes a by 0.27%, b by 0.39% and c by 0.31%, and the angles too.", "The integral of the spin density's size, which is 0.79 μB per atom, changes by −1.30% when squeezed and by +1.25% when stretched, so d ln m/d ln V is 0.64.", "The remaining notes are on the crystal's structure and ground state.", "The crystal's relaxation began in space group P2_1/m with 8 atoms in the primitive cell, and didn't keep that symmetry."]}, "run_times": {"this_property": ["r²SCAN relaxation in a fixed cell, 9 runs (16 atoms, 240 k-points, spin-polarised): from 2.8 min (3 steps) to 10 min (5 steps) on 16 vCPUs, summing to 48 min."]}}